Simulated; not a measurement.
{"material": "amorphous SiO₂/largely crystalline HfO₂ with an oxide layer of 75% Rb and 25% Y", "family": "dipole layers between amorphous silica and largely crystalline hafnia", "design": {"dopant": "Rb", "codopant": "Y", "share": 25}, "added_cations_1e14_per_cm2": {"Rb": 5.44, "Y": 1.81}, "method": "Learned potentials made this structure. NEP89 quenched the two films, and PET-MAD relaxed them, and then, with every mass set to 25 u, melted the middle of the stack at 5000 K, held it at 3200 K for 4.5 ps, cooled it to 1400 K in 9 ps and then to 100 K, and relaxed it. r²SCAN at 500 eV (PAW, Γ point, dipole correction) then relaxed it for up to 12 steps, towards 0.12 eV/Å. Atoms tagged 0 stayed where the potentials put them, and those tagged 2 moved as one body. The undoped stacks' and crystalline oxides' values were calculated beforehand in the DFT code, with the same PAW files. A threshold shift is the vacuum step of a blank, which is the same stack with a layer of HfO₂, less this stack's.", "check_against_measurements": "This method missed its check: for six elements, differences between mean shifts were 0.32 V off, where 0.25 was allowed and predicting no change gives 0.44. That supports a large change's direction, and not its size. The other quantities are unchecked. No measured shift was compared for Rb. Measured with Y alone, in other stacks: −0.14 V for 0.1 nm of its oxide, and −0.22 V for 0.7 nm (Zheng et al., IEEE Transactions on Electron Devices, 2022).", "limits": "There is no silicon channel, gate metal or fixed charge, and the layer was put at the interface by hand. The potentials have no explicit long-range electrostatics. PET-MAD's energies favour large dipoles more than r²SCAN's do, so it probably exaggerates differences between layers. The slab's free faces can set its gap. The melt's height is fixed by an assumed volume for each oxide, which the added thickness mostly repeats.", "note": "This is one small glass. Its step scatters from glass to glass by 0.6 to 1.2 V, depending on the layer, so only the mean of many is a prediction. A state's shares are as the DFT code divides it among the atoms, and another division would give other shares.", "zero_of_the_shifts": "The blank only adds HfO₂ to HfO₂, which should shift nothing, yet its vacuum step lies 0.26 ± 0.05 V from that of the stack with no layer, for an unknown cause. So the zero of these shifts is unsure by about that much, and those from the blank were mostly more negative than the measured ones.", "threshold_shift_of_all_cells_V": {"mean": -1.668, "standard_error": 0.107, "cells": 122, "mean_from_the_stack_with_no_layer": -1.406}, "r2SCAN": {"vacuum_step_hafnia_less_silica_eV": 0.63, "slab_gap_eV": 3.581, "highest_filled_state_shares": {"O": 0.95, "Si": 0.0, "Hf": 0.04, "Rb": 0.0, "Y": 0.01}, "lowest_empty_state_shares": {"O": 0.69, "Si": 0.24, "Hf": 0.01, "Rb": 0.05, "Y": 0.0}, "threshold_shift_V": -2.123, "largest_force_left_eV_per_angstrom": 0.105, "dopants": {"Rb": {"effective_coordination_number": 5.35, "oxygen_bond_angstrom": 2.905, "share_of_its_oxygens_on_Si": 0.41, "share_of_its_oxygens_on_Hf": 0.62}, "Y": {"effective_coordination_number": 4.5, "oxygen_bond_angstrom": 2.221, "share_of_its_oxygens_on_Si": 0.1, "share_of_its_oxygens_on_Hf": 0.9}}, "Si_O_Si_bridges": 46, "oxygens_on_one_Si": 4, "O_O_bonds": 0}, "HSE06_on_that_structure": {"vacuum_step_hafnia_less_silica_eV": 0.56, "slab_gap_eV": 4.522}, "structure_from_the_learned_potentials": {"cell_angstrom": [10.5, 10.5, 30.0], "elements": "O Si Si O O Si Si O O Si O O Si O O O O O Si O O O O O O O O O Si O O Si O O O Si Si O O O Si O O O Si O O Si O O Si Si Si O Si O O O O Si O O Si Si Si O Si Si O O O O Hf Hf O Hf Hf O O O Hf Hf O O O O O O O O O O Hf O O O Hf Hf Hf O O O O O O Hf O Hf O O O O O O O O O Hf Hf Hf O O O Hf O O O Hf O O Hf Hf Hf O O Hf O O Hf O O Hf O Hf Rb O O O O O O Rb Rb Rb Y Y Rb Rb", "tags": "10001011111010010011000010101010111011110000100001011100011010100010011012111211221212221212222112122111222112121122222121111112121121222211112211111111111111", "positions_angstrom": [[10.382, 0.066, 10.281], [2.773, 7.508, 6.363], [5.548, 6.995, 7.167], [3.584, 1.217, 8.108], [2.736, 1.489, 10.639], [3.217, 6.475, 8.873], [0.077, 4.936, 10.839], [3.045, 2.458, 13.277], [4.424, 10.056, 10.287], [4.651, 9.688, 11.894], [8.334, 2.502, 9.458], [2.497, 7.604, 7.962], [2.562, 1.358, 12.265], [8.548, 8.969, 6.205], [0.393, 4.509, 6.941], [8.76, 7.872, 11.414], [6.854, 7.806, 7.679], [10.115, 5.268, 9.304], [3.974, 1.043, 9.685], [0.41, 8.937, 12.454], [9.142, 8.653, 8.775], [6.147, 5.694, 6.405], [2.276, 0.732, 5.975], [8.913, 0.657, 7.742], [1.584, 4.315, 11.054], [10.33, 0.14, 5.598], [0.965, 0.984, 12.509], [8.212, 4.478, 7.649], [10.427, 10.392, 11.906], [4.796, 1.503, 5.825], [9.387, 3.954, 11.411], [2.027, 4.667, 6.895], [2.952, 6.577, 10.435], [8.889, 0.102, 12.448], [5.23, 2.037, 10.039], [0.05, 9.358, 9.195], [5.429, 3.63, 9.838], [3.566, 0.076, 12.718], [2.856, 7.336, 14.394], [4.509, 8.141, 12.352], [6.69, 4.342, 7.106], [7.545, 0.778, 5.481], [4.416, 7.71, 6.21], [2.776, 3.269, 6.485], [7.494, 0.474, 11.672], [5.593, 3.934, 8.248], [2.401, 5.958, 5.927], [9.656, 5.201, 7.757], [9.346, 6.672, 7.146], [7.478, 2.092, 11.91], [8.824, 0.057, 6.21], [2.991, 5.15, 11.24], [10.313, 7.756, 11.43], [0.68, 8.138, 10.062], [1.202, 10.078, 6.303], [2.55, 5.073, 8.383], [4.798, 6.534, 8.527], [0.236, 6.222, 11.818], [4.173, 4.332, 10.507], [6.364, 1.635, 6.238], [6.772, 4.199, 10.604], [6.475, 1.238, 7.821], [8.045, 3.212, 10.887], [3.366, 1.736, 6.592], [7.773, 1.135, 8.804], [0.888, 9.844, 7.893], [4.134, 6.898, 13.502], [8.456, 7.984, 7.471], [6.737, 3.186, 5.993], [3.453, 5.585, 12.702], [7.487, 0.157, 10.069], [1.851, 8.677, 5.709], [4.635, 0.538, 19.9], [4.539, 2.338, 24.093], [6.199, 10.184, 12.278], [7.465, 2.81, 20.555], [9.095, 7.882, 17.348], [2.788, 1.189, 24.517], [2.205, 2.36, 20.207], [10.046, 2.303, 20.477], [2.785, 10.255, 22.989], [6.291, 10.254, 22.988], [2.832, 10.324, 20.757], [4.538, 3.591, 22.511], [4.906, 6.146, 19.301], [6.29, 8.881, 24.458], [9.788, 8.88, 24.469], [8.049, 8.843, 22.506], [3.702, 0.928, 18.225], [2.786, 6.442, 24.518], [6.304, 10.356, 20.968], [4.538, 0.866, 22.702], [9.786, 5.0, 22.994], [8.038, 6.119, 22.698], [6.289, 1.189, 24.516], [3.579, 7.91, 17.375], [7.14, 0.228, 17.176], [4.538, 7.588, 24.09], [0.888, 3.945, 20.376], [1.03, 8.842, 22.506], [8.04, 3.593, 22.509], [8.196, 3.798, 18.957], [7.605, 6.405, 17.609], [2.504, 2.544, 16.05], [1.037, 0.87, 22.7], [2.785, 5.002, 22.996], [4.537, 6.116, 22.703], [0.997, 0.725, 20.345], [7.919, 1.199, 19.293], [6.29, 3.63, 24.464], [0.698, 0.966, 18.383], [8.04, 0.869, 22.697], [8.636, 1.584, 16.723], [7.348, 7.668, 19.945], [1.037, 3.591, 22.514], [2.784, 8.882, 24.457], [6.288, 6.441, 24.516], [8.04, 2.336, 24.091], [6.288, 5.002, 22.993], [8.257, 5.899, 19.572], [4.539, 8.841, 22.506], [0.27, 8.018, 16.258], [2.657, 4.958, 20.837], [2.46, 2.453, 17.982], [9.844, 6.85, 18.883], [9.846, 10.104, 20.886], [5.883, 9.865, 18.604], [8.04, 7.588, 24.089], [7.472, 8.936, 16.356], [9.784, 3.628, 24.467], [9.522, 2.232, 18.35], [2.285, 8.294, 16.015], [1.035, 7.589, 24.09], [0.62, 3.65, 18.363], [9.785, 6.437, 24.518], [9.788, 10.25, 22.991], [9.788, 1.185, 24.519], [1.036, 6.117, 22.702], [4.509, 4.44, 20.084], [5.513, 2.382, 20.147], [8.857, 9.525, 18.382], [7.983, 9.544, 20.216], [2.788, 3.631, 24.469], [1.037, 2.335, 24.096], [6.517, 7.042, 10.616], [2.516, 10.099, 15.488], [3.838, 3.81, 18.35], [6.552, 4.693, 20.802], [5.824, 1.054, 15.99], [9.746, 5.051, 20.871], [5.434, 6.466, 14.256], [1.554, 4.554, 14.528], [6.047, 4.188, 16.395], [10.449, 0.376, 15.205], [5.663, 7.669, 18.068], [3.838, 1.18, 15.12], [7.609, 7.964, 13.878], [2.085, 7.567, 20.041]]}, "structure_after_r2SCAN": {"cell_angstrom": [10.5, 10.5, 30.0], "elements": "O Si Si O O Si Si O O Si O O Si O O O O O Si O O O O O O O O O Si O O Si O O O Si Si O O O Si O O O Si O O Si O O Si Si Si O Si O O O O Si O O Si Si Si O Si Si O O O O Hf Hf O Hf Hf O O O Hf Hf O O O O O O O O O O Hf O O O Hf Hf Hf O O O O O O Hf O Hf O O O O O O O O O Hf Hf Hf O O O Hf O O O Hf O O Hf Hf Hf O O Hf O O Hf O O Hf O Hf Rb O O O O O O Rb Rb Rb Y Y Rb Rb", "tags": "10001011111010010011000010101010111011110000100001011100011010100010011012111211221212221212222112122111222112121122222121111112121121222211112211111111111111", "positions_angstrom": [[10.386, 0.062, 10.274], [2.773, 7.508, 6.363], [5.548, 6.995, 7.167], [3.584, 1.217, 8.108], [2.676, 1.623, 10.592], [3.217, 6.475, 8.873], [0.078, 4.967, 10.845], [2.94, 2.766, 13.11], [4.421, 10.173, 10.228], [4.609, 9.868, 11.844], [8.342, 2.508, 9.437], [2.497, 7.604, 7.962], [2.526, 1.52, 12.246], [8.548, 8.969, 6.205], [0.393, 4.509, 6.941], [8.69, 7.966, 11.468], [6.854, 7.806, 7.679], [10.115, 5.268, 9.304], [3.931, 1.149, 9.693], [0.394, 8.971, 12.442], [9.142, 8.653, 8.775], [6.147, 5.694, 6.405], [2.276, 0.732, 5.975], [8.913, 0.657, 7.742], [1.599, 4.425, 11.065], [10.33, 0.14, 5.598], [0.939, 1.073, 12.455], [8.212, 4.478, 7.649], [10.43, 10.442, 11.913], [4.796, 1.503, 5.825], [9.407, 3.953, 11.396], [2.027, 4.667, 6.895], [2.94, 6.628, 10.422], [8.887, 0.167, 12.435], [5.18, 2.149, 10.053], [0.05, 9.358, 9.195], [5.416, 3.731, 9.871], [3.554, 0.28, 12.624], [2.76, 7.963, 14.345], [4.377, 8.324, 12.221], [6.69, 4.342, 7.106], [7.545, 0.778, 5.481], [4.416, 7.71, 6.21], [2.776, 3.269, 6.485], [7.49, 0.522, 11.668], [5.593, 3.934, 8.248], [2.401, 5.958, 5.927], [9.656, 5.201, 7.757], [9.346, 6.672, 7.146], [7.467, 2.142, 11.882], [8.824, 0.057, 6.21], [2.983, 5.273, 11.352], [10.241, 7.81, 11.437], [0.635, 8.12, 10.067], [1.202, 10.078, 6.303], [2.55, 5.073, 8.383], [4.798, 6.534, 8.527], [0.122, 6.264, 11.824], [4.251, 4.501, 10.66], [6.364, 1.635, 6.238], [6.814, 4.258, 10.562], [6.475, 1.238, 7.821], [8.056, 3.24, 10.856], [3.366, 1.736, 6.592], [7.773, 1.135, 8.804], [0.888, 9.844, 7.893], [3.963, 7.279, 13.494], [8.456, 7.984, 7.471], [6.737, 3.186, 5.993], [3.25, 5.897, 12.805], [7.487, 0.176, 10.069], [1.851, 8.677, 5.709], [4.359, 2.04, 19.563], [4.218, 3.904, 23.831], [6.178, 10.263, 12.254], [7.155, 4.308, 20.324], [8.882, 9.315, 17.162], [2.467, 2.755, 24.255], [1.895, 3.89, 19.932], [9.742, 3.825, 20.235], [2.465, 11.821, 22.727], [5.97, 11.819, 22.726], [2.556, 11.88, 20.453], [4.218, 5.156, 22.249], [4.643, 7.587, 19.028], [5.97, 10.447, 24.196], [9.468, 10.446, 24.207], [7.729, 10.408, 22.244], [3.422, 2.432, 17.831], [2.466, 8.008, 24.256], [5.988, 11.923, 20.689], [4.218, 2.432, 22.44], [9.465, 6.566, 22.732], [7.717, 7.684, 22.436], [5.969, 2.754, 24.254], [3.342, 9.283, 17.105], [6.963, 1.602, 16.904], [4.217, 9.154, 23.828], [0.575, 5.476, 20.131], [0.71, 10.408, 22.244], [7.72, 5.158, 22.247], [7.899, 5.282, 18.732], [7.404, 7.84, 17.38], [2.004, 3.782, 15.803], [0.717, 2.435, 22.438], [2.464, 6.567, 22.734], [4.216, 7.681, 22.441], [0.687, 2.244, 20.132], [7.615, 2.687, 19.03], [5.969, 5.196, 24.202], [0.397, 2.457, 18.168], [7.72, 2.435, 22.436], [8.398, 3.051, 16.461], [7.018, 9.183, 19.666], [0.716, 5.157, 22.252], [2.463, 10.447, 24.196], [5.967, 8.006, 24.254], [7.72, 3.902, 23.829], [5.967, 6.568, 22.731], [7.941, 7.393, 19.378], [4.219, 10.406, 22.244], [0.076, 9.192, 16.062], [2.339, 6.494, 20.562], [2.088, 3.951, 17.738], [9.548, 8.397, 18.775], [9.521, 11.648, 20.627], [5.61, 11.331, 18.314], [7.719, 9.154, 23.827], [7.274, 10.3, 16.08], [9.463, 5.194, 24.205], [9.216, 3.712, 18.116], [2.083, 9.323, 15.684], [0.714, 9.155, 23.828], [0.291, 5.164, 18.091], [9.464, 8.002, 24.256], [9.468, 11.816, 22.729], [9.467, 2.751, 24.257], [0.715, 7.683, 22.44], [4.174, 5.913, 19.822], [5.194, 3.899, 19.811], [8.59, 11.006, 18.129], [7.671, 11.063, 19.968], [2.467, 5.197, 24.207], [0.717, 3.901, 23.834], [6.419, 7.063, 10.797], [2.286, 11.103, 15.094], [3.461, 5.312, 18.072], [6.244, 6.186, 20.547], [5.619, 2.406, 15.769], [9.424, 6.55, 20.625], [5.287, 6.893, 14.235], [0.859, 5.879, 14.644], [5.903, 5.287, 16.422], [10.332, 1.8, 15.014], [5.431, 9.102, 17.833], [3.52, 2.321, 15.291], [7.538, 8.354, 14.076], [1.793, 9.119, 19.783]]}, "run_times": ["melt and quench of 2 cells with the learned potential PET-MAD, 64 runs (158 atoms): 3,027 to 5,849 s each on 4 vCPUs (AMD EPYC).", "r²SCAN relaxation, 123 runs (158 atoms): 144 to 1,060 s each on 16 vCPUs (AMD EPYC, Intel Xeon).", "HSE06 single point, 4 runs (158 atoms): 428 to 952 s each on 16 vCPUs (AMD EPYC, Intel Xeon)."]}